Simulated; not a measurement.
{"formula": "ScMnP", "space_group": "Pnma", "property": "magnetic ground state among collinear orders", "method": {"name": "r²SCAN", "program": "dft", "known_error": "On metals of V to Ni other than oxides and halides in our tests, it told rightly whether a magnet has a net moment or is an antiferromagnet in 82 of 96, made strong magnets' net moments 14% too large on average, and gave moments to 13 of 22 that have no magnetic order. Its competing phases and elements may have used any of our builds. Put on one zero, their energies agreed within 0.13 meV per atom in nine of ten, but about one magnetic run in fifty ended in another state."}, "notes": ["The moments are spins alone, and a site's is that within a sphere whose radius is about 0.4 of its atom's shortest bond.", "Moments that are too large can reverse the polarisation's sign, as they do in iron.", "In our tests r²SCAN made most magnetic metals' net moments too large, a few by over half. A weak moment can be several times too large, and even a large one may not be real.", "r²SCAN's large moments on Mn made several metals' volumes over 5% too large in our tests."], "caution": "Some of these results are doubtful; see the notes after them.", "structure": {"cell": {"a": 6.549, "b": 3.723, "c": 7.543}, "sites": [["Sc", "4c", 0.0361, 0.25, 0.1731], ["Mn", "4c", 0.1327, 0.25, 0.5563], ["P", "4c", 0.2572, 0.25, 0.8688]], "relaxed_in": "r²SCAN", "starting_structure": "a calculated one from the Open Quantum Materials Database"}, "values": {"magnetic_order": "ferromagnetic", "kind_of_order_is_decided_in_this_method": true, "net_moment_μB_per_formula_unit": 2.98, "magnetisation_T": 0.75, "site_moments_μB": {"Sc": -0.21, "Mn": 3.23}, "spin_polarisation_at_fermi_level_percent": -87, "list_of_orders": [{"order": "parallel spins", "energy_meV_per_magnetic_atom": 0}, {"order": "spins opposed in none of the Mn–Mn pairs at 2.68 Å and all at 4.39 Å", "energy_meV_per_magnetic_atom": 25}, {"order": "spins opposed in none of the Mn–Mn pairs at 2.68 Å and half at 4.39 Å", "energy_meV_per_magnetic_atom": 46}, {"order": "spins opposed in all of the Mn–Mn pairs at 2.68 Å and none at 4.39 Å", "energy_meV_per_magnetic_atom": 83}]}, "ground_state": {"method": "r²SCAN", "program": "dft", "energy_above_hull_meV_per_atom": 26}, "notes_on_the_results": {"notes": ["By their coarse meshes of k-points, the list's energies can be several meV off.", "The polarisation is averaged over about 0.1 eV, and is negative since it favours the minority spin.", "This is the lowest state found from 12 collinear starts. The list's distances and energies, per Mn, are from rougher runs with fewer k-points, on the structure relaxed from parallel spins. With the two compared states relaxed and with the full k-points, the best other state lies 16.8 meV per Mn higher. The list leaves out further states, from +115 up."]}}